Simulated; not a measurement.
{"formula": "CaPd2Ge", "space_group": "Pnma", "property": "plasma frequency and Fermi velocity", "method": {"name": "r²SCAN", "program": "The DFT code and BoltzTraP2 26.3.1", "known_error": "In our tests on 28 metals, its plasma frequencies missed the measured ones by 13% in the median and were mostly too high, most of all in the magnets Fe and FeSn, at 1.7 and 2.6 times the measured."}, "notes": ["BoltzTraP2 interpolated the bands from 325 irreducible k-points. The sums over the Fermi surface are at 300 K, without spin–orbit coupling. The plasma frequency is Drude's, unscreened. All electrons are taken to have one mean free path λ, which isn't calculated. Correlations that make electrons heavier are left out."], "values": {"plasma_frequency_eV": 3.7, "rms_fermi_velocity_1e5_m_per_s": 5.13, "resistivity_times_mean_free_path_1e-16_ohm_m2": 19.1, "lowest_plasma_frequency_eV": 3.32, "highest_plasma_frequency_eV": 4.32, "resistivity_times_mean_free_path_along_best_axis_1e-16_ohm_m2": 14.7, "resistivity_times_mean_free_path_along_worst_axis_1e-16_ohm_m2": 23.8}, "structure": {"cell": {"a": 7.537, "b": 7.019, "c": 5.576}, "sites": [["Ca", "4c", 0.0247, 0.25, 0.1326], ["Pd", "8d", 0.1693, 0.0539, 0.6009], ["Ge", "4c", 0.3741, 0.25, 0.8674]], "relaxed_in": "r²SCAN", "starting_structure": "a calculated one, made by putting other elements into a structure from the Materials Project or the Crystallography Open Database and relaxing it with the learned potential PET-OMat"}, "ground_state": {"method": "r²SCAN", "program": "dft", "energy_above_hull_meV_per_atom": 0, "magnetic_order": "none"}, "notes_on_the_results": {"notes": ["The plasma frequency is 4.32 eV along b, 3.37 along c and 3.32 along a, with a root mean square of 3.70. On their own k-mesh, these sums have 0.37 states per eV and atom at the Fermi level.", "The resistivity times λ is 14.7 × 10⁻¹⁶ Ω m² along b, 21.1 along c and 23.8 along a, with a harmonic mean of 19.1."]}, "run_times": {"this_property": ["r²SCAN single point with band energies, 5 runs (16 atoms, 160 k-points): from 15 s (bands at 54 k-points) to 35 s (bands at 320 k-points) on 16 vCPUs (AMD EPYC), summing to 2.4 min.", "BoltzTraP2, band interpolation and Boltzmann transport, 3 runs (16 atoms, 6 bands): from 4 s (54 irreducible k-points) to 5 s (325 irreducible k-points) on 4 vCPUs (AMD EPYC), summing to 13 s.", "Together these used 38 vCPU-minutes."]}}